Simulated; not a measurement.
{"formula": "Ca5Rh2Ag2", "space_group": "Cmce", "property": "relaxed structure and formation energy", "method": {"name": "r²SCAN", "program": "dft", "known_error": "On alloys and other crystals with few anions or none in our tests, it missed measured formation enthalpies by 0.05 eV per atom and volumes by 1.5% on average. Its competing phases and elements may have used any of our builds. Put on one zero, their energies agreed within 0.13 meV per atom in nine of ten, but about one magnetic run in fifty ended in another state."}, "notes": ["A learned potential took the relaxation's first steps, and DFT finished it. No distortion of lower symmetry was looked for, except any that an order of spins or orbitals brings, so the crystal may be unstable against one.", "The hull is built from a list of measured and predicted phases of these elements, in the same method. Most of those were relaxed by a learned potential and then loosely by DFT, which in a few left the potential's cell as it was.", "In our tests the cohesive energies of 22 transition metals missed by 0.4 eV per atom on average, and a compound carries its elements' errors in proportion.", "The states at the Fermi level are averaged over about 0.1 eV.", "A label such as Ca1 counts that element's sites, in the structure's order.", "The formation energy is relative to fcc Ca, fcc Rh and fcc Ag.", "Our list of phases has no other structure of this formula, so none was compared."], "structure": {"cell": {"a": 15.667, "b": 7.663, "c": 7.63}, "sites": [["Ca", "4a", 0, 0, 0], ["Ca", "16g", 0.126, 0.1745, 0.328], ["Rh", "8f", 0, 0.121, 0.6196], ["Ag", "8d", 0.2134, 0, 0]], "relaxed_in": "r²SCAN", "before_relaxation": {"source": "a calculated one from the Alexandria database", "space_group": "Cmce", "cell": {"a": 15.665, "b": 7.729, "c": 7.691}, "sites": [["Ca", "4a", 0, 0, 0], ["Ca", "16g", 0.1258, 0.1734, 0.3292], ["Rh", "8f", 0, 0.1234, 0.6219], ["Ag", "8d", 0.2124, 0, 0]]}}, "values": {"formation_energy_eV_per_atom": -0.286, "energy_above_hull_meV_per_atom": 60, "cohesive_energy_eV_per_atom": 3.29, "band_gap_eV": 0.0, "states_at_fermi_level_per_eV_per_atom": 0.47, "unenhanced_sommerfeld_coefficient_mJ_per_K2_per_mol_of_atoms": 1.12, "density_g_per_cm3": 4.51, "volume_Å3_per_atom": 25.45, "magnetic_order": "none", "dimensions_of_bonding": 3, "is_polar": false, "nearest_neighbours_Å": {"Rh–Rh": 2.6, "Ca–Rh": 2.98, "Ca–Ag": 3.13}, "neighbours": {"Ca1": "4 Rh (2 at 3.04 and 2 at 3.05 Å), 2 Ag at 3.34 Å and 8 Ca (4 at 3.44 and 4 at 3.46 Å)", "Ca2": "3 Rh (1 at 2.98, 1 at 3.00 and 1 at 3.03 Å), 3 Ag (1 at 3.13, 1 at 3.14 and 1 at 3.15 Å) and 2 Ca at 3.44 and 3.46 Å", "Rh": "1 Rh at 2.60 Å and 8 Ca at 2.98 to 3.05 Å", "Ag": "7 Ca at 3.13 to 3.34 Å"}, "shortest_distances_of_other_pairs_Å": {"Ag–Ag": 3.98}, "lowest_mixture_of_other_formulas": [{"formula": "Ca5Rh2Ag", "space_group": "I4/mcm", "share_of_atoms": 0.593, "formation_energy_eV_per_atom": -0.346, "structure_is_by_analogy": true}, {"formula": "CaAg", "space_group": "Pnma", "share_of_atoms": 0.296, "formation_energy_eV_per_atom": -0.308, "structure_is_by_analogy": true}, {"formula": "CaRh2", "space_group": "P6_3/mmc", "share_of_atoms": 0.111, "formation_energy_eV_per_atom": -0.448, "structure_is_by_analogy": true}], "energy_above_that_mixture_meV_per_atom": 60}, "notes_on_the_results": {"notes": ["The CaAg in the mixture lies 2 meV per atom below a measured form, which is in space group Cmcm (COD 1509163).", "No lower state came from starting with parallel or opposed spins."]}, "run_times": {"relaxation_and_ground_state": ["The learned potential PET-MAD, first guess at the structure, which DFT may not use (18 atoms): 10 s on 4 vCPUs (Intel Xeon).", "r²SCAN single point, 3 runs (18 atoms): from 15 s (96 k-points, light settings) to 58 s (3×3×3 k-mesh, spin-polarised) on 4 vCPUs, summing to 90 s.", "r²SCAN single point, 10 runs: from 11 s (18 atoms, 128 k-points, light settings) to 3.4 min (36 atoms, 64 k-points, spin-polarised, light settings) on 16 vCPUs, summing to 7.5 min.", "r²SCAN relaxation (18 atoms, 90 k-points, 5 steps): 13 s on 16 vCPUs (AMD EPYC).", "r²SCAN single point with band energies (18 atoms, 96 k-points, bands at 95 k-points): 19 s on 16 vCPUs (AMD EPYC).", "Together these used 2.2 vCPU-hours."]}}